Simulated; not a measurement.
{"formula": "Sc4IrCu3", "space_group": "R-3m", "property": "electric field gradients and quadrupole couplings", "method": {"name": "r²SCAN", "program": "dft", "known_error": "These runs use's own PAW data, which differ from the ground state's."}, "notes": ["The gradients are for atoms at rest. Vzz is the tensor's principal value of largest size. A coupling is the size of eQVzz/h, for the isotope's tabulated quadrupole moment Q (Stone, IAEA, INDC(NDS)-0833, 2021). A site's number counts its element's sites in the structure's order.", "Spin–orbit coupling is left out, which can move the gradients at and beside Ir. In our tests it moved some heavy elements' by next to nothing, and Bi's in Bi₂Se₃ by over half."], "caution": "Some of these results are doubtful; see the notes after them.", "structure": {"cell": {"a": 4.566, "c": 22.402}, "sites": [["Sc", "6c", 0, 0, 0.1238], ["Sc", "6c", 0, 0, 0.3741], ["Ir", "3a", 0, 0, 0], ["Cu", "3b", 0, 0, 0.5], ["Cu", "6c", 0, 0, 0.2503]], "relaxed_in": "r²SCAN", "starting_structure": "a guess, made by putting other elements into another crystal's structure, and relaxing or resizing it with learned potentials"}, "values": {"sites": {"Sc1": {"Vzz_1e21_V_per_m2": -1.66, "asymmetry": 0.0, "isotope": "45Sc", "quadrupole_coupling_size_MHz": 8.83, "highest_NQR_line_MHz": 1.89}, "Sc2": {"Vzz_1e21_V_per_m2": 1.52, "asymmetry": 0.0, "isotope": "45Sc", "quadrupole_coupling_size_MHz": 8.08, "highest_NQR_line_MHz": 1.73}, "Ir": {"Vzz_1e21_V_per_m2": 0.38, "asymmetry": 0.0, "Vzz_axis": "along c (towards a neighbouring Sc)", "isotope": "191Ir", "quadrupole_coupling_size_MHz": 7.49, "highest_NQR_line_MHz": 3.74}, "Cu1": {"Vzz_1e21_V_per_m2": 0.22, "asymmetry": 0.0, "isotope": "63Cu", "quadrupole_coupling_size_MHz": 1.19, "highest_NQR_line_MHz": 0.595}, "Cu2": {"Vzz_1e21_V_per_m2": -0.62, "asymmetry": 0.0, "isotope": "63Cu", "quadrupole_coupling_size_MHz": 3.29, "highest_NQR_line_MHz": 1.64}}}, "ground_state": {"method": "r²SCAN", "program": "dft", "energy_above_hull_meV_per_atom": 0, "magnetic_order": "none"}, "notes_on_the_results": {"notes": ["At Ir, a coarser mesh of k-points changes the gradient by 12%.", "By Löwdin's projections in the DFT code, Ir's d orbitals hold 8.17 electrons, and dxy + dx²−y² − (dxz + dyz)/2 − dz² is +0.02, with z along the axis of Vzz. These counts move charge from anions to cations, so they compare only between sites with like neighbours, and to about 0.03 electron. A positive imbalance makes Vzz more positive, but uneven p orbitals, which aren't counted, often outweigh it.", "The gradient at Ir is less sure than the known error says.", "At Sc1, Sc2, Cu1 and Cu2, a coarser mesh of k-points may change the gradient by up to a quarter, or by 0.04 × 10²¹ V/m² where it is small.", "The remaining notes are on the crystal's structure and ground state.", "Learned potentials relaxed some other structures of this formula and put them higher, and DFT didn't calculate them, so one may still be lower."]}, "run_times": {"this_property": ["r²SCAN single point with electric field gradients (8 atoms, 2,916 k-points): 67 s on 4 vCPUs (Intel Xeon).", "r²SCAN single point with electric field gradients on a coarser k-mesh as a check (8 atoms, 1,372 k-points): 59 s on 4 vCPUs (Intel Xeon).", "r²SCAN single point (8 atoms, 864 k-points): 27 s on 4 vCPUs (AMD EPYC).", "Together these used 10 vCPU-minutes."]}}